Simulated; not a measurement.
{"material": "amorphous SiO₂/largely crystalline HfO₂ with an oxide layer of 50% Ge and 50% Sr, at 3.6×10¹⁴ cations/cm²", "family": "thinner and thicker dipole layers between amorphous silica and largely crystalline hafnia", "design": {"dopant": "Sr", "codopant": "Ge", "share": 50, "cations": 4}, "added_cations_1e14_per_cm2": {"Ge": 1.81, "Sr": 1.81}, "method": "Learned potentials made this structure. NEP89 quenched the two films, and PET-MAD relaxed them, and then, with every mass set to 25 u, melted the middle of the stack at 5000 K, held it at 3200 K for 4.5 ps, cooled it to 1400 K in 9 ps and then to 100 K, and relaxed it. r²SCAN at 500 eV (PAW, Γ point, dipole correction) then relaxed it for up to 12 steps, towards 0.12 eV/Å. Atoms tagged 0 stayed where the potentials put them, and those tagged 2 moved as one body. The undoped stacks' and crystalline oxides' values were calculated beforehand in the DFT code, with the same PAW files. A threshold shift is the vacuum step of a blank, which is the same stack with a layer of HfO₂, less this stack's. The blank's layer has as many cations as this one. What HSE06 adds to the blank is taken from a blank with eight. No cell was tested for whether bonds still join the silica to the hafnia.", "check_against_measurements": "At this dose the method failed its check. With La, Al and Y, mean shifts from the blank were 0.165 V off, where predicting no shift gives 0.166, though the three came out in the measured order. From the stack with no layer, which wasn't the check's zero, they were 0.05 V off. The measured values were interpolated or scaled from other doses, and the other elements and quantities are unchecked at this one. No measured shift was compared for Ge. Measured with Sr alone, in other stacks: the most negative of five caps of unknown dose (Kirsch et al., Applied Physics Letters, 2008), whose shifts were 0.25 to 0.6 V in size (Sivasubramani et al., VLSI Symposium 2007).", "limits": "There is no silicon channel, gate metal or fixed charge, and the layer was put at the interface by hand. The potentials have no explicit long-range electrostatics. PET-MAD's energies favour large dipoles more than r²SCAN's do, so it probably exaggerates differences between layers. The slab's free faces can set its gap. The melt's height is fixed by an assumed volume for each oxide, which the added thickness mostly repeats.", "note": "This is one small glass. Its step scatters from glass to glass by 0.6 to 1.2 V, depending on the layer, so only the mean of many is a prediction. A state's shares are as the DFT code divides it among the atoms, and another division would give other shares.", "zero_of_the_shifts": "The blank only adds HfO₂ to HfO₂, which should shift nothing, yet its vacuum step lies 0.21 ± 0.05 V from that of the stack with no layer, for an unknown cause. So the zero of these shifts is unsure by about that much, and those from the blank were mostly more negative than the measured ones.", "threshold_shift_of_all_cells_V": {"mean": -0.44, "standard_error": 0.072, "cells": 128, "mean_from_the_stack_with_no_layer": -0.226}, "r2SCAN": {"vacuum_step_hafnia_less_silica_eV": 0.089, "slab_gap_eV": 3.823, "highest_filled_state_shares": {"O": 0.96, "Si": 0.0, "Hf": 0.04, "Sr": 0.0, "Ge": 0.0}, "lowest_empty_state_shares": {"O": 0.62, "Si": 0.11, "Hf": 0.14, "Sr": 0.04, "Ge": 0.09}, "threshold_shift_V": -1.418, "largest_force_left_eV_per_angstrom": 0.254, "dopants": {"Ge": {"effective_coordination_number": 4.25, "oxygen_bond_angstrom": 1.786, "share_of_its_oxygens_on_Si": 0.56, "share_of_its_oxygens_on_Hf": 0.44}, "Sr": {"effective_coordination_number": 5.32, "oxygen_bond_angstrom": 2.514, "share_of_its_oxygens_on_Si": 0.67, "share_of_its_oxygens_on_Hf": 0.58}}, "Si_O_Si_bridges": 41, "oxygens_on_one_Si": 14, "O_O_bonds": 0}, "structure_from_the_learned_potentials": {"cell_angstrom": [10.5, 10.5, 28.0], "elements": "O Si O O Si O O O Si O O O Si Si O O Si O O Si Si Si O O O O O O O Si Si O O Si O Si Si O Si O O O O O O O Si O O Si O Si O Si O Si O O O Si O O O Si O O Si Si O O O O O O Hf O O Hf O Hf O Hf O O Hf O O O O O O Hf O O Hf Hf O O Hf O Hf O O O O O O Hf Hf Hf O Hf O Hf Hf O Hf O O O O Hf O O O Hf Hf O O Hf O O O Hf O O Hf O O O Hf O O O Sr Sr Ge O Ge O O O O O", "tags": "1110100111100111100000000110110111001101000010001111101001101001000010112221222212112121221121211111221121111122211211221122122112221211122212211111111111", "positions_angstrom": [[0.485, 8.396, 12.53], [0.676, 8.81, 10.998], [5.956, 6.127, 9.296], [5.727, 4.44, 7.435], [4.391, 7.884, 11.839], [9.86, 3.636, 6.035], [4.069, 10.345, 7.774], [7.72, 7.907, 10.618], [2.559, 1.909, 13.937], [6.803, 3.775, 9.779], [5.893, 7.985, 12.447], [3.89, 1.062, 5.431], [5.192, 7.603, 6.219], [7.431, 0.895, 12.781], [0.691, 4.884, 10.043], [3.178, 5.817, 9.352], [1.544, 6.118, 9.423], [2.062, 2.992, 5.784], [9.553, 6.292, 6.193], [6.739, 4.906, 8.592], [4.602, 10.347, 6.228], [10.162, 10.208, 6.661], [0.714, 2.523, 7.971], [4.682, 3.587, 5.347], [3.867, 2.398, 7.69], [8.823, 1.456, 13.474], [1.635, 10.109, 11.023], [0.279, 1.008, 5.864], [8.646, 1.92, 9.239], [8.578, 8.684, 9.486], [3.622, 2.554, 6.07], [1.305, 7.539, 10.205], [3.356, 1.279, 12.657], [7.422, 8.315, 12.162], [6.201, 0.14, 6.396], [4.479, 6.776, 9.063], [7.064, 4.456, 15.107], [0.457, 2.052, 10.385], [4.22, 1.172, 8.716], [3.559, 0.909, 10.133], [7.399, 4.626, 5.459], [4.439, 8.884, 5.521], [8.222, 4.952, 7.906], [5.248, 6.187, 5.425], [5.845, 1.442, 9.121], [1.017, 6.368, 7.901], [5.783, 4.693, 5.842], [9.318, 7.638, 8.529], [5.215, 7.579, 15.163], [0.917, 3.536, 10.991], [3.816, 9.402, 12.2], [3.062, 0.179, 11.484], [8.801, 0.713, 16.754], [8.778, 4.847, 6.36], [7.684, 9.911, 12.256], [7.301, 9.563, 6.899], [8.658, 9.953, 6.12], [2.444, 3.469, 11.278], [2.78, 5.869, 15.675], [10.303, 7.266, 7.285], [7.045, 1.817, 11.484], [10.142, 0.188, 8.215], [4.367, 7.405, 7.59], [7.136, 2.159, 9.842], [7.586, 9.566, 8.501], [0.325, 8.695, 6.631], [10.347, 1.604, 8.982], [0.586, 2.57, 6.356], [10.308, 3.703, 12.217], [6.732, 8.081, 6.496], [9.779, 9.357, 10.364], [4.416, 7.921, 10.206], [8.723, 9.498, 20.638], [5.224, 6.775, 20.838], [1.725, 8.249, 22.224], [3.707, 6.637, 12.528], [3.466, 1.853, 22.647], [10.47, 0.412, 21.117], [5.217, 4.245, 20.641], [10.471, 5.661, 21.124], [2.44, 3.513, 13.928], [5.226, 8.248, 22.228], [2.071, 3.619, 17.042], [1.506, 0.573, 16.945], [6.972, 0.411, 21.125], [8.574, 7.692, 17.714], [6.97, 1.85, 22.652], [3.459, 1.605, 15.259], [10.474, 9.544, 22.591], [1.722, 6.774, 20.836], [7.736, 5.686, 16.015], [8.916, 5.753, 17.888], [1.72, 1.525, 20.832], [0.337, 5.882, 14.094], [8.718, 2.997, 22.228], [5.126, 9.8, 18.392], [10.306, 9.21, 15.336], [6.417, 0.82, 14.081], [6.894, 1.086, 16.044], [3.466, 5.592, 18.986], [1.718, 2.997, 22.225], [6.977, 9.544, 22.601], [6.996, 3.102, 15.994], [4.66, 2.988, 18.035], [3.473, 7.105, 22.647], [1.235, 0.992, 14.03], [3.563, 9.123, 17.281], [3.214, 1.93, 17.24], [0.058, 0.632, 15.594], [1.846, 9.513, 18.377], [10.47, 1.85, 22.648], [3.472, 5.662, 21.122], [8.723, 6.775, 20.837], [1.218, 4.528, 15.204], [1.668, 5.698, 18.045], [8.721, 1.528, 20.835], [10.108, 7.673, 14.049], [7.144, 5.352, 18.83], [3.476, 9.547, 22.599], [10.475, 7.102, 22.652], [5.144, 0.77, 16.89], [8.608, 9.71, 18.307], [5.229, 9.495, 20.642], [5.222, 1.524, 20.838], [5.269, 5.738, 16.869], [8.725, 8.248, 22.225], [6.971, 5.66, 21.126], [10.473, 5.543, 19.084], [7.983, 4.169, 13.779], [3.471, 0.411, 21.122], [6.961, 4.293, 22.602], [1.728, 9.496, 20.638], [10.42, 10.232, 18.872], [5.218, 2.999, 22.227], [6.899, 9.457, 16.491], [1.427, 7.634, 18.006], [6.594, 7.482, 16.725], [8.712, 4.247, 20.644], [6.975, 7.101, 22.653], [1.718, 4.246, 20.642], [5.204, 4.705, 18.579], [10.463, 4.293, 22.598], [3.467, 4.296, 22.599], [5.833, 7.948, 18.409], [4.225, 9.746, 14.864], [4.308, 4.37, 12.095], [9.392, 3.143, 13.557], [0.058, 5.416, 16.68], [4.462, 6.005, 15.316], [3.383, 0.453, 18.975], [5.556, 4.842, 14.439], [10.288, 2.966, 15.065], [8.3, 7.581, 13.295], [7.004, 0.184, 18.952]]}, "structure_after_r2SCAN": {"cell_angstrom": [10.5, 10.5, 28.0], "elements": "O Si O O Si O O O Si O O O Si Si O O Si O O Si Si Si O O O O O O O Si Si O O Si O Si Si O Si O O O O O O O Si O O Si O Si O Si O Si O O O Si O O O Si O O Si Si O O O O O O Hf O O Hf O Hf O Hf O O Hf O O O O O O Hf O O Hf Hf O O Hf O Hf O O O O O O Hf Hf Hf O Hf O Hf Hf O Hf O O O O Hf O O O Hf Hf O O Hf O O O Hf O O Hf O O O Hf O O O Sr Sr Ge O Ge O O O O O", "tags": "1110100111100111100000000110110111001101000010001111101001101001000010112221222212112121221121211111221121111122211211221122122112221211122212211111111111", "positions_angstrom": [[0.419, 8.436, 12.609], [0.654, 8.795, 11.078], [5.96, 6.134, 9.292], [5.727, 4.44, 7.435], [4.478, 8.012, 11.864], [9.86, 3.636, 6.035], [4.069, 10.345, 7.774], [7.787, 7.991, 10.677], [2.448, 2.195, 13.712], [6.782, 3.78, 9.763], [5.961, 8.296, 12.337], [3.89, 1.062, 5.431], [5.192, 7.603, 6.219], [7.496, 1.061, 12.774], [0.695, 4.863, 9.945], [3.174, 5.829, 9.35], [1.534, 6.133, 9.426], [2.062, 2.992, 5.784], [9.553, 6.292, 6.193], [6.739, 4.906, 8.592], [4.602, 10.347, 6.228], [10.162, 10.208, 6.661], [0.714, 2.523, 7.971], [4.682, 3.587, 5.347], [3.867, 2.398, 7.69], [8.82, 1.721, 13.504], [1.61, 10.098, 11.018], [0.279, 1.008, 5.864], [8.651, 1.948, 9.19], [8.61, 8.707, 9.489], [3.622, 2.554, 6.07], [1.291, 7.512, 10.271], [3.327, 1.342, 12.598], [7.527, 8.485, 12.207], [6.201, 0.14, 6.396], [4.479, 6.776, 9.063], [7.016, 4.812, 14.79], [0.493, 2.001, 10.365], [4.22, 1.172, 8.716], [3.53, 0.909, 10.106], [7.399, 4.626, 5.459], [4.439, 8.884, 5.521], [8.222, 4.952, 7.906], [5.248, 6.187, 5.425], [5.843, 1.449, 9.111], [1.017, 6.368, 7.901], [5.783, 4.693, 5.842], [9.318, 7.638, 8.529], [5.158, 8.031, 14.801], [0.943, 3.526, 10.885], [3.754, 9.443, 12.186], [3.008, 0.215, 11.459], [8.684, 0.974, 16.456], [8.778, 4.847, 6.36], [7.87, 10.064, 12.348], [7.301, 9.563, 6.899], [8.658, 9.953, 6.12], [2.491, 3.454, 11.085], [2.728, 6.307, 15.159], [10.303, 7.266, 7.285], [7.081, 1.87, 11.425], [10.142, 0.188, 8.215], [4.367, 7.405, 7.59], [7.149, 2.17, 9.807], [7.586, 9.566, 8.501], [0.325, 8.695, 6.631], [10.347, 1.604, 8.982], [0.586, 2.57, 6.356], [10.289, 3.71, 12.022], [6.732, 8.081, 6.496], [9.819, 9.375, 10.342], [4.396, 7.879, 10.248], [8.619, 10.012, 20.269], [5.12, 7.289, 20.468], [1.621, 8.763, 21.854], [3.935, 6.728, 12.683], [3.362, 2.368, 22.278], [10.367, 0.927, 20.748], [5.113, 4.76, 20.271], [10.367, 6.176, 20.754], [2.423, 3.806, 13.61], [5.122, 8.763, 21.858], [1.911, 4.188, 16.796], [1.357, 1.073, 16.65], [6.868, 0.925, 20.755], [8.431, 8.176, 17.328], [6.866, 2.365, 22.283], [3.302, 2.003, 15.066], [10.37, 10.058, 22.221], [1.618, 7.289, 20.466], [7.698, 6.061, 15.651], [8.832, 6.251, 17.463], [1.617, 2.039, 20.462], [0.223, 5.889, 13.574], [8.614, 3.512, 21.859], [5.034, 10.196, 18.047], [10.345, 9.468, 15.173], [6.368, 1.118, 13.953], [6.783, 1.508, 15.92], [3.366, 6.19, 18.621], [1.614, 3.511, 21.855], [6.873, 10.059, 22.231], [6.931, 3.503, 15.741], [4.485, 3.574, 17.749], [3.37, 7.619, 22.278], [1.085, 1.357, 13.729], [3.434, 9.62, 16.952], [3.11, 2.407, 17.027], [-0.074, 0.9, 15.296], [1.727, 10.031, 18.047], [10.366, 2.364, 22.279], [3.368, 6.176, 20.753], [8.619, 7.29, 20.467], [1.258, 4.89, 14.894], [1.576, 6.222, 17.7], [8.617, 2.042, 20.465], [10.079, 7.65, 14.185], [7.048, 5.929, 18.394], [3.372, 10.061, 22.229], [10.371, 7.617, 22.282], [5.002, 1.336, 16.698], [8.543, 10.121, 18.073], [5.125, 10.01, 20.273], [5.118, 2.038, 20.469], [5.128, 6.121, 16.342], [8.621, 8.763, 21.855], [6.867, 6.174, 20.756], [10.358, 5.951, 18.656], [7.962, 4.429, 13.499], [3.367, 0.925, 20.752], [6.858, 4.807, 22.232], [1.624, 10.01, 20.268], [10.316, 10.76, 18.575], [5.114, 3.513, 21.857], [6.494, 9.876, 16.269], [1.309, 8.159, 17.74], [6.405, 7.843, 16.421], [8.608, 4.762, 20.274], [6.872, 7.615, 22.283], [1.614, 4.76, 20.272], [5.08, 5.31, 18.158], [10.36, 4.807, 22.228], [3.363, 4.81, 22.229], [5.577, 8.277, 18.08], [4.216, 10.207, 14.694], [4.402, 4.323, 11.884], [9.4, 3.442, 13.455], [0.036, 6.301, 16.125], [4.39, 6.461, 14.625], [3.28, 0.945, 18.638], [5.579, 5.175, 14.035], [10.28, 3.351, 14.964], [8.281, 7.712, 13.39], [6.915, 0.651, 18.581]]}, "run_times": ["melt and quench of 2 cells with the learned potential PET-MAD, 64 runs (154 atoms): 1,842 to 5,367 s each on 4 vCPUs (AMD EPYC, Intel Xeon).", "r²SCAN relaxation, 128 runs (154 atoms): 109 to 813 s each on 16 vCPUs (AMD EPYC, Intel Xeon).", "HSE06 single point, 4 runs (154 atoms): 447 to 645 s each on 16 vCPUs (AMD EPYC)."]}